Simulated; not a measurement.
{"material": "amorphous SiO₂/largely crystalline HfO₂ with an oxide layer of Be, at 10.9×10¹⁴ cations/cm²", "family": "thinner and thicker dipole layers between amorphous silica and largely crystalline hafnia", "design": {"dopant": "Be", "codopant": null, "share": 50, "cations": 12}, "added_cations_1e14_per_cm2": {"Be": 10.88}, "method": "Learned potentials made this structure. NEP89 quenched the two films, and PET-MAD relaxed them, and then, with every mass set to 25 u, melted the middle of the stack at 5000 K, held it at 3200 K for 4.5 ps, cooled it to 1400 K in 9 ps and then to 100 K, and relaxed it. r²SCAN at 500 eV (PAW, Γ point, dipole correction) then relaxed it for up to 12 steps, towards 0.12 eV/Å. Atoms tagged 0 stayed where the potentials put them, and those tagged 2 moved as one body. The undoped stacks' and crystalline oxides' values were calculated beforehand in the DFT code, with the same PAW files. A threshold shift is the vacuum step of a blank, which is the same stack with a layer of HfO₂, less this stack's. The blank's layer has as many cations as this one. What HSE06 adds to the blank is taken from a blank with eight. No cell was tested for whether bonds still join the silica to the hafnia.", "check_against_measurements": "At this dose the method failed its check. With La, Al and Y, mean shifts from the blank were 0.37 V off, where predicting no shift gives 0.29, though the three came out in the measured order. From the stack with no layer, which wasn't the check's zero, they were 0.20 V off. The measured values were interpolated or scaled from other doses, and the other elements and quantities are unchecked at this one. No measured shift was compared for Be.", "limits": "There is no silicon channel, gate metal or fixed charge, and the layer was put at the interface by hand. The potentials have no explicit long-range electrostatics. PET-MAD's energies favour large dipoles more than r²SCAN's do, so it probably exaggerates differences between layers. The slab's free faces can set its gap. The melt's height is fixed by an assumed volume for each oxide, which the added thickness mostly repeats.", "note": "This is one small glass. Its step scatters from glass to glass by 0.6 to 1.2 V, depending on the layer, so only the mean of many is a prediction. A state's shares are as the DFT code divides it among the atoms, and another division would give other shares.", "zero_of_the_shifts": "The blank only adds HfO₂ to HfO₂, which should shift nothing, yet its vacuum step lies 0.41 ± 0.05 V from that of the stack with no layer, for an unknown cause. So the zero of these shifts is unsure by about that much, and those from the blank were mostly more negative than the measured ones. This layer's mean shift is negative from the blank and positive from the stack with no layer, so the calculation doesn't show which way it moves a threshold.", "threshold_shift_of_all_cells_V": {"mean": -0.054, "standard_error": 0.084, "cells": 128, "mean_from_the_stack_with_no_layer": 0.356}, "r2SCAN": {"vacuum_step_hafnia_less_silica_eV": -1.587, "slab_gap_eV": 4.116, "highest_filled_state_shares": {"Si": 0.02, "O": 0.93, "Hf": 0.03, "Be": 0.02}, "lowest_empty_state_shares": {"Si": 0.0, "O": 0.39, "Hf": 0.6, "Be": 0.0}, "threshold_shift_V": -0.349, "largest_force_left_eV_per_angstrom": 0.112, "dopants": {"Be": {"effective_coordination_number": 3.47, "oxygen_bond_angstrom": 1.597, "share_of_its_oxygens_on_Si": 0.37, "share_of_its_oxygens_on_Hf": 0.73}}, "Si_O_Si_bridges": 43, "oxygens_on_one_Si": 10, "O_O_bonds": 0}, "structure_from_the_learned_potentials": {"cell_angstrom": [10.5, 10.5, 28.0], "elements": "Si O Si Si Si O O Si O O Si O O O O O Si O Si O O O O Si O Si Si O O O O Si O O O Si Si Si O O O Si Si Si Si O Si O O O O O O Si O O Si O O O O O O O O O Si O O Si O O Hf Hf O O O O Hf O Hf O O O O O O O Hf O O O O Hf Hf O O O Hf Hf O O Hf Hf O O O Hf O O O O O O O Hf Hf O Hf O O O O O O O O Hf O Hf O Hf Hf O O Hf O Hf O Hf O Hf Hf O O Be Be O O Be Be O O Be O Be Be Be O O O Be O Be O O Be Be", "tags": "000101000001100001110101011000110100001110110110101011000011010011101011212221211122111211212222122122212211221122212211112211121211211221221111111111111111111111111111", "positions_angstrom": [[4.517, 4.554, 6.099], [3.075, 4.313, 6.792], [4.161, 9.939, 6.116], [5.826, 10.236, 13.656], [8.043, 7.101, 6.182], [4.184, 0.292, 10.104], [4.951, 3.144, 5.442], [3.866, 0.668, 8.597], [1.1, 3.578, 8.459], [8.564, 9.489, 8.548], [5.426, 1.963, 6.46], [8.836, 2.321, 12.522], [9.612, 4.761, 12.907], [9.339, 2.092, 8.187], [1.422, 2.11, 6.352], [8.844, 5.83, 5.585], [1.598, 0.598, 6.932], [1.813, 1.89, 16.81], [1.984, 1.441, 12.727], [6.476, 9.518, 9.978], [9.036, 8.365, 6.244], [3.376, 5.486, 11.043], [6.899, 2.22, 7.025], [6.215, 4.508, 12.062], [2.257, 0.732, 8.411], [4.684, 6.469, 10.813], [8.076, 9.597, 10.084], [7.51, 6.721, 7.679], [4.508, 1.939, 7.813], [8.569, 0.456, 6.29], [8.469, 8.479, 11.277], [8.402, 8.722, 12.878], [5.689, 4.797, 7.206], [4.955, 3.583, 11.681], [2.621, 10.382, 5.897], [6.006, 6.187, 7.978], [9.541, 4.578, 6.301], [8.461, 1.982, 6.806], [4.374, 8.063, 10.748], [5.555, 6.062, 9.502], [8.742, 0.437, 10.729], [9.264, 9.726, 7.08], [3.437, 4.129, 12.034], [9.763, 4.91, 14.548], [1.624, 3.633, 6.906], [0.559, 1.088, 11.985], [9.486, 0.899, 12.097], [5.227, 0.574, 5.644], [5.753, 6.069, 11.998], [0.638, 4.596, 6.042], [3.259, 4.717, 13.547], [5.017, 7.252, 7.257], [9.14, 10.193, 13.215], [5.035, 9.564, 10.736], [9.304, 4.631, 7.934], [4.519, 5.859, 5.108], [5.155, 7.275, 5.631], [0.322, 10.137, 7.125], [6.933, 8.97, 13.557], [2.755, 0.063, 12.938], [6.736, 7.377, 5.247], [6.164, 6.507, 14.901], [4.384, 8.617, 5.21], [4.37, 9.854, 7.756], [5.232, 10.106, 12.196], [9.887, 3.598, 10.421], [9.006, 3.768, 11.771], [8.979, 3.137, 5.784], [10.382, 9.042, 15.299], [10.008, 3.449, 8.819], [2.544, 2.766, 11.867], [7.565, 4.261, 11.211], [3.716, 2.982, 21.372], [2.166, 7.254, 18.644], [8.959, 1.571, 20.886], [3.718, 1.61, 22.846], [1.968, 4.1, 21.07], [5.519, 0.69, 16.77], [0.217, 2.986, 21.367], [7.208, 2.831, 19.212], [5.436, 1.47, 18.719], [10.267, 3.48, 15.144], [5.464, 1.572, 20.886], [3.714, 6.87, 22.817], [2.079, 8.857, 17.384], [3.826, 5.688, 18.834], [7.276, 0.369, 18.493], [1.971, 9.357, 21.058], [5.409, 7.091, 18.66], [4.133, 2.425, 15.234], [7.216, 4.431, 22.89], [0.254, 2.616, 19.302], [3.713, 4.428, 22.892], [0.219, 8.24, 21.338], [5.464, 5.578, 22.456], [8.965, 4.097, 21.075], [0.151, 0.229, 18.296], [3.722, 9.666, 22.876], [8.969, 0.316, 22.464], [0.904, 10.253, 16.422], [5.464, 4.098, 21.08], [0.218, 4.43, 22.885], [7.219, 8.237, 21.342], [3.326, 4.247, 17.578], [0.215, 6.87, 22.81], [5.462, 6.825, 20.864], [3.363, 2.859, 19.173], [7.292, 8.031, 15.602], [5.473, 9.355, 21.061], [1.968, 6.83, 20.86], [3.693, 0.344, 18.464], [6.264, 5.796, 17.373], [7.213, 1.612, 22.847], [0.22, 9.668, 22.876], [0.218, 1.611, 22.837], [9.031, 1.434, 18.799], [3.72, 8.238, 21.34], [7.213, 6.87, 22.818], [7.321, 3.969, 17.451], [3.859, 8.282, 19.229], [8.725, 5.096, 18.349], [8.334, 5.106, 15.276], [8.96, 6.826, 20.861], [7.223, 9.667, 22.881], [6.094, 8.738, 17.162], [1.845, 5.934, 17.236], [0.246, 7.734, 19.174], [1.968, 5.578, 22.449], [8.878, 2.597, 17.225], [7.214, 2.984, 21.373], [6.778, 2.913, 15.738], [8.961, 6.951, 18.611], [8.966, 5.578, 22.451], [2.648, 7.993, 14.416], [7.25, 7.785, 19.256], [5.471, 0.316, 22.465], [1.972, 1.574, 20.884], [2.477, 6.27, 15.255], [8.968, 9.355, 21.059], [1.972, 0.316, 22.462], [5.226, 3.155, 17.584], [1.884, 1.445, 18.807], [4.081, 9.454, 16.777], [4.799, 9.57, 14.72], [6.441, 1.182, 13.832], [1.24, 2.988, 15.356], [6.663, 2.616, 14.25], [2.736, 10.454, 15.529], [8.905, 7.442, 16.611], [9.523, 2.34, 15.887], [3.594, 3.875, 14.89], [2.197, 4.095, 15.729], [7.845, 9.979, 15.804], [5.39, 2.209, 16.127], [4.241, 5.042, 15.866], [5.224, 6.19, 16.12], [6.978, 5.24, 14.589], [2.865, 1.532, 15.351], [4.152, 7.343, 16.695], [9.979, 0.961, 15.522], [8.847, 7.604, 13.944], [9.947, 7.543, 15.183], [0.308, 6.153, 14.889], [9.206, 10.233, 15.032], [6.604, 4.095, 13.588], [1.776, 2.018, 14.247], [3.09, 9.521, 14.093], [6.868, 10.278, 17.042]]}, "structure_after_r2SCAN": {"cell_angstrom": [10.5, 10.5, 28.0], "elements": "Si O Si Si Si O O Si O O Si O O O O O Si O Si O O O O Si O Si Si O O O O Si O O O Si Si Si O O O Si Si Si Si O Si O O O O O O Si O O Si O O O O O O O O O Si O O Si O O Hf Hf O O O O Hf O Hf O O O O O O O Hf O O O O Hf Hf O O O Hf Hf O O Hf Hf O O O Hf O O O O O O O Hf Hf O Hf O O O O O O O O Hf O Hf O Hf Hf O O Hf O Hf O Hf O Hf Hf O O Be Be O O Be Be O O Be O Be Be Be O O O Be O Be O O Be Be", "tags": "000101000001100001110101011000110100001110110110101011000011010011101011212221211122111211212222122122212211221122212211112211121211211221221111111111111111111111111111", "positions_angstrom": [[4.517, 4.554, 6.099], [3.075, 4.313, 6.792], [4.161, 9.939, 6.116], [6.003, 10.465, 13.646], [8.043, 7.101, 6.182], [4.22, 0.377, 10.111], [4.951, 3.144, 5.442], [3.866, 0.668, 8.597], [1.1, 3.578, 8.459], [8.564, 9.489, 8.548], [5.426, 1.963, 6.46], [8.928, 2.485, 12.522], [9.801, 4.928, 12.876], [9.339, 2.092, 8.187], [1.422, 2.11, 6.352], [8.844, 5.83, 5.585], [1.598, 0.598, 6.932], [2.056, 2.126, 16.797], [2.144, 1.662, 12.748], [6.593, 9.768, 10.047], [9.036, 8.365, 6.244], [3.474, 5.656, 11.056], [6.899, 2.22, 7.025], [6.354, 4.732, 12.081], [2.257, 0.732, 8.411], [4.784, 6.622, 10.809], [8.196, 9.742, 10.1], [7.51, 6.721, 7.679], [4.508, 1.939, 7.813], [8.569, 0.456, 6.29], [8.597, 8.636, 11.288], [8.586, 8.931, 12.879], [5.689, 4.797, 7.206], [5.11, 3.785, 11.706], [2.621, 10.382, 5.897], [6.006, 6.187, 7.978], [9.541, 4.578, 6.301], [8.461, 1.982, 6.806], [4.505, 8.213, 10.706], [5.611, 6.107, 9.514], [8.944, 0.573, 10.697], [9.264, 9.726, 7.08], [3.586, 4.32, 12.049], [9.983, 5.132, 14.514], [1.624, 3.633, 6.906], [0.707, 1.354, 12.007], [9.642, 1.092, 12.078], [5.227, 0.574, 5.644], [5.86, 6.281, 12.002], [0.638, 4.596, 6.042], [3.441, 4.931, 13.555], [5.017, 7.252, 7.257], [9.349, 10.384, 13.193], [5.139, 9.72, 10.765], [9.304, 4.631, 7.934], [4.519, 5.859, 5.108], [5.155, 7.275, 5.631], [0.322, 10.137, 7.125], [7.131, 9.22, 13.554], [2.888, 0.27, 12.946], [6.736, 7.377, 5.247], [6.405, 6.777, 14.876], [4.384, 8.617, 5.21], [4.37, 9.854, 7.756], [5.309, 10.233, 12.238], [9.939, 3.653, 10.412], [9.123, 3.931, 11.778], [8.979, 3.137, 5.784], [10.614, 9.276, 15.323], [10.008, 3.449, 8.819], [2.698, 2.968, 11.868], [7.704, 4.495, 11.232], [4.013, 3.307, 21.36], [2.455, 7.557, 18.633], [9.256, 1.896, 20.875], [4.015, 1.935, 22.834], [2.266, 4.425, 21.058], [5.786, 0.98, 16.781], [0.514, 3.31, 21.356], [7.494, 3.155, 19.196], [5.752, 1.775, 18.713], [10.518, 3.72, 15.117], [5.762, 1.896, 20.874], [4.011, 7.195, 22.805], [2.355, 9.183, 17.417], [4.089, 6.0, 18.821], [7.581, 0.685, 18.476], [2.268, 9.682, 21.046], [5.701, 7.396, 18.643], [4.386, 2.698, 15.251], [7.514, 4.755, 22.879], [0.556, 2.927, 19.292], [4.01, 4.753, 22.88], [0.517, 8.565, 21.326], [5.762, 5.903, 22.444], [9.262, 4.422, 21.064], [0.413, 0.532, 18.295], [4.02, 9.991, 22.864], [9.267, 0.64, 22.452], [1.152, 10.513, 16.417], [5.762, 4.423, 21.068], [0.516, 4.755, 22.873], [7.516, 8.562, 21.33], [3.605, 4.552, 17.574], [0.513, 7.195, 22.798], [5.759, 7.15, 20.852], [3.619, 3.188, 19.156], [7.5, 8.304, 15.619], [5.771, 9.68, 21.049], [2.266, 7.155, 20.848], [3.987, 0.664, 18.499], [6.519, 6.089, 17.339], [7.511, 1.937, 22.836], [0.518, 9.992, 22.864], [0.516, 1.936, 22.825], [9.336, 1.765, 18.788], [4.018, 8.562, 21.328], [7.511, 7.195, 22.807], [7.613, 4.274, 17.41], [4.153, 8.59, 19.213], [8.988, 5.393, 18.348], [8.558, 5.323, 15.258], [9.258, 7.151, 20.849], [7.52, 9.992, 22.87], [6.358, 9.046, 17.203], [2.114, 6.26, 17.209], [0.533, 8.032, 19.162], [2.265, 5.903, 22.437], [9.17, 2.906, 17.201], [7.511, 3.309, 21.361], [7.052, 3.134, 15.717], [9.247, 7.241, 18.615], [9.263, 5.903, 22.439], [2.856, 8.246, 14.408], [7.545, 8.082, 19.247], [5.769, 0.641, 22.453], [2.27, 1.898, 20.873], [2.69, 6.52, 15.222], [9.266, 9.68, 21.047], [2.269, 0.641, 22.45], [5.502, 3.45, 17.571], [2.174, 1.729, 18.797], [4.35, 9.751, 16.808], [5.031, 9.814, 14.761], [6.594, 1.426, 13.748], [1.485, 3.226, 15.399], [6.846, 2.839, 14.235], [2.986, 10.716, 15.528], [9.115, 7.684, 16.602], [9.737, 2.586, 15.839], [3.822, 4.136, 14.909], [2.435, 4.343, 15.774], [8.084, 10.244, 15.791], [5.649, 2.5, 16.147], [4.486, 5.329, 15.834], [5.454, 6.483, 16.102], [7.195, 5.498, 14.578], [3.124, 1.79, 15.35], [4.43, 7.644, 16.696], [10.21, 1.207, 15.501], [9.045, 7.838, 13.96], [10.152, 7.781, 15.176], [0.517, 6.382, 14.843], [9.455, 10.46, 15.046], [6.77, 4.345, 13.602], [2.017, 2.272, 14.264], [3.276, 9.761, 14.108], [7.141, 10.572, 17.046]]}, "run_times": ["melt and quench of 2 cells with the learned potential PET-MAD, 64 runs (168 atoms): 2,757 to 4,748 s each on 4 vCPUs (AMD EPYC, Intel Xeon).", "r²SCAN relaxation, 128 runs (168 atoms): 110 to 756 s each on 16 vCPUs (AMD EPYC, Intel Xeon).", "HSE06 single point, 4 runs (168 atoms): 396 to 638 s each on 16 vCPUs (AMD EPYC, Intel Xeon)."]}